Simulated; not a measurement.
{"formula": "ZnS", "space_group": "P3m1", "property": "lattice thermal conductivity", "of": {"temperature_K": 600}, "method": {"name": "the phonons' Boltzmann equation with three-phonon, four-phonon and isotope scattering, and wave-like tunnelling between branches, on forces from r²SCAN", "program": "The DFT code, phono3py 4.13 and FourPhonon 1.3, with our own scripts for the force constants", "known_error": "In our test of r²SCAN near 300 K on 7 crystals with such strongly damped phonons, it was typically a factor of 1.4 from the measured value, and mostly too low."}, "notes": ["The conductivity is a mean over directions, for the perfect lattice as it is at 0 K, whether or not that survives to this temperature.", "The force constants were fitted to the forces in 50 randomly displaced supercells, with Born charges found by perturbation theory with r²SCAN.", "The strongest bonds set the cubic forces' share, which says little of a loosely held atom.", "The carriers' medians are weighted by the heat that each mode carries, and that of the free path needn't be the product of the other two. These medians follow whichever modes still carry the heat, so more scattering can raise them.", "Branches are counted from the lowest at each wavevector.", "The phonons' mesh has 243 wavevectors, and a listed mode's share of the heat is that of all its equivalent wavevectors together. The modes nearest Γ also stand for the longer waves that the mesh misses, so their shares, and those of the lowest frequencies, depend on the mesh. The four-phonon rates are sampled at random, so the lifetime and share of a mode that is scattered mostly that way can be far off.", "Tunnelling between branches is in the conductivity, and is left out of the shares of the heat and of the medians.", "Wavevectors q are in the reciprocal axes of the conventional cell.", "The remaining notes are on the crystal's structure and ground state.", "The gap in r²SCAN is typically 20 to 30% too narrow, by our tests."], "caution": "Some of these results are doubtful; see the notes after them.", "structure": {"cell": {"a": 3.809, "c": 43.621}, "sites": [["Zn", "1a", 0, 0, 0], ["Zn", "1a", 0, 0, 0.143], ["Zn", "1a", 0, 0, 0.286], ["Zn", "1a", 0, 0, 0.5715], ["Zn", "1a", 0, 0, 0.7145], ["Zn", "1b", "1/3", "2/3", 0.0714], ["Zn", "1b", "1/3", "2/3", 0.2145], ["Zn", "1b", "1/3", "2/3", 0.4288], ["Zn", "1b", "1/3", "2/3", 0.643], ["Zn", "1b", "1/3", "2/3", 0.8572], ["Zn", "1c", "2/3", "1/3", 0.3573], ["Zn", "1c", "2/3", "1/3", 0.5002], ["Zn", "1c", "2/3", "1/3", 0.7858], ["Zn", "1c", "2/3", "1/3", 0.9287], ["S", "1a", 0, 0, 0.0535], ["S", "1a", 0, 0, 0.1966], ["S", "1a", 0, 0, 0.3395], ["S", "1a", 0, 0, 0.625], ["S", "1a", 0, 0, 0.7679], ["S", "1b", "1/3", "2/3", 0.125], ["S", "1b", "1/3", "2/3", 0.2681], ["S", "1b", "1/3", "2/3", 0.4824], ["S", "1b", "1/3", "2/3", 0.6966], ["S", "1b", "1/3", "2/3", 0.9108], ["S", "1c", "2/3", "1/3", 0.4108], ["S", "1c", "2/3", "1/3", 0.5537], ["S", "1c", "2/3", "1/3", 0.8393], ["S", "1c", "2/3", "1/3", 0.9822]], "relaxed_in": "r²SCAN", "starting_structure": "a calculated one from the Materials Project"}, "values": {"conductivity_W_per_m_K": 11, "conductivity_by_axis_W_per_m_K": null, "isotopically_pure_conductivity_W_per_m_K": 11, "conductivity_in_100_nm_grains_W_per_m_K": 5.6, "frequency_below_which_heat_is_carried_in_100_nm_grains_cm-1": {"50%": 68, "90%": 139}, "percent_of_heat_by_the_lowest_three_branches_in_100_nm_grains": 18, "lattice_thermal_diffusivity_mm2_per_s": 5.1, "isochoric_heat_capacity_MJ_per_m3_K": 2.06, "heat_carriers": {"median_free_path_nm": 110, "median_speed_km_per_s": 2.5, "median_lifetime_ps": 37, "percent_of_heat_capacity_that_carries_half_the_heat": 0.99}, "frequency_below_which_heat_is_carried_cm-1": {"50%": 60, "90%": 117}, "percent_of_heat_by_frequency_cm-1": {"0 to 40": 30, "40 to 60": 19, "60 to 80": 31, "80 to 100": 7, "100 to 120": 4, "120 to 140": 4, "over 140": 5}, "percent_of_heat_by_branch": {"1": 10, "2": 10, "3": 7, "4": 7, "5": 6, "6": 5, "7 to 84": 55}, "modes_that_carry_the_most_heat": [{"branch": 13, "at": "q = (1/9, 0, 0)", "equivalent_wavevectors": 6, "frequency_cm-1": 62, "speed_km_per_s": 4.5, "lifetime_ps": 36, "percent_of_heat": 4.0}, {"branch": 2, "at": "q = (1/9, 0, 0)", "equivalent_wavevectors": 6, "frequency_cm-1": 31, "speed_km_per_s": 2.5, "lifetime_ps": 89, "percent_of_heat": 2.8}, {"branch": 11, "at": "q = (1/9, 0, 1/3)", "equivalent_wavevectors": 6, "frequency_cm-1": 62, "speed_km_per_s": 3.9, "lifetime_ps": 37, "percent_of_heat": 2.7}, {"branch": 11, "at": "q = (0, 1/9, 1/3)", "equivalent_wavevectors": 6, "frequency_cm-1": 61, "speed_km_per_s": 3.7, "lifetime_ps": 38, "percent_of_heat": 2.5}, {"branch": 1, "at": "q = (0, 1/9, 1/3)", "equivalent_wavevectors": 6, "frequency_cm-1": 31, "speed_km_per_s": 2.5, "lifetime_ps": 75, "percent_of_heat": 2.4}, {"branch": 1, "at": "q = (1/9, 0, 1/3)", "equivalent_wavevectors": 6, "frequency_cm-1": 31, "speed_km_per_s": 2.5, "lifetime_ps": 75, "percent_of_heat": 2.3}, {"branch": 2, "at": "q = (0, 1/9, 1/3)", "equivalent_wavevectors": 6, "frequency_cm-1": 32, "speed_km_per_s": 2.5, "lifetime_ps": 78, "percent_of_heat": 2.3}, {"branch": 1, "at": "q = (1/9, 0, 0)", "equivalent_wavevectors": 6, "frequency_cm-1": 30, "speed_km_per_s": 2.5, "lifetime_ps": 68, "percent_of_heat": 2.2}], "heat_capacity_weighted_anharmonic_linewidth_percent_of_frequency": 4.1, "cubic_forces_at_classical_thermal_displacements_percent_of_harmonic": 29, "four_phonon_percent_of_heat_carrying_phonons_scattering": 32, "tunnelling_percent_of_conductivity": 4}, "ground_state": {"method": "r²SCAN", "program": "dft", "energy_above_hull_meV_per_atom": 0, "magnetic_order": "none"}, "notes_on_the_results": {"notes": ["The values by direction aren't settled, since the mesh of phonons is too coarse for them.", "The conductivity would be 54% higher without four-phonon scattering, and 1% lower in the relaxation-time approximation.", "The grains' walls are taken to scatter every phonon. The conductivity in grains includes 0.46 W/(m K) of tunnelling, which was calculated again with the walls' scattering added to the modes' widths.", "Tunnelling isn't calculated again for the mean values without four-phonon scattering and with one isotope of each element, but is held at 0.46 W/(m K).", "By the fitted force constants, the lowest optical mode at Γ is 20 cm⁻¹, moving the atoms mostly perpendicular to c, with 68% of its kinetic energy on Zn and 32% on S; and the lowest mode of the waves that double the cell, at A, is 10 cm⁻¹, moving the atoms mostly perpendicular to c, with 67% of its kinetic energy on Zn and 33% on S. Under 40 cm⁻¹ the fit can be off by tens of cm⁻¹, and can hide a weak instability. A mode can be low because its atoms are heavy, so these shares needn't show which atom is held most loosely.", "At 600 K its phonons are strongly damped. Heat then also shifts their frequencies, which is left out, and can change the value by a third or more.", "In its harmonic spectrum, by frozen waves, a mode at Γ or on the zone's boundary is too soft, beside the calculation's noise, to be sure of its frequency or that it's real."]}, "run_times": {"this_property": ["Drawing of randomly displaced supercells: 3 s on 4 vCPUs (AMD EPYC).", "r²SCAN single point, 54 runs: from 16 s (84 atoms, 10 k-points) to 80 s (140 atoms, 12 k-points) on 16 vCPUs (AMD EPYC), summing to 33 min.", "r²SCAN DFPT permittivity and Born charges with their ground state (28 atoms, 49 k-points, further k-points of its own for the field's response): 75 s on 16 vCPUs (AMD EPYC).", "phono3py and FourPhonon, phonon Boltzmann transport with three-phonon scattering and randomly sampled four-phonon processes, after a fit of force constants to given forces (28 atoms, 243 three-phonon q-points): 16 min on 16 vCPUs (AMD EPYC).", "Together these used 13 vCPU-hours."]}}